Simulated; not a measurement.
{"formula": "Rb2Pb(SeO4)2", "space_group": "R-3m", "property": "electric field gradients and quadrupole couplings", "method": {"name": "r²SCAN", "program": "dft", "known_error": "In our tests on 74 crystals, 83 quadrupole couplings of various elements lay typically 10% from the measured ones, and within 25% four times in five, though small ones can be far off."}, "notes": ["The gradients are for atoms at rest. Vzz is the tensor's principal value of largest size. A coupling is the size of eQVzz/h, for the isotope's tabulated quadrupole moment Q (Stone, IAEA, INDC(NDS)-0833, 2021). A site's number counts its element's sites in the structure's order.", "Spin–orbit coupling is left out, which can move the gradients at and beside Pb. In our tests it moved some heavy elements' by next to nothing, and Bi's in Bi₂Se₃ by over half.", "We haven't compared a gradient at Pb with measurement, so the known error doesn't cover it.", "The remaining notes are on the crystal's structure and ground state.", "The gap in r²SCAN is typically 20 to 30% too narrow, by our tests.", "With spin–orbit coupling a gap in r²SCAN is usually too narrow, so it needn't be nearer the real one than the gap without."], "values": {"sites": {"Rb": {"Vzz_1e21_V_per_m2": -3.1, "asymmetry": 0.0, "Vzz_axis": "along c (towards a neighbouring O)", "isotope": "87Rb", "quadrupole_coupling_size_MHz": 10.0, "highest_NQR_line_MHz": 5.0}, "Pb": {"Vzz_1e21_V_per_m2": -13.6, "asymmetry": 0.0}, "Se": {"Vzz_1e21_V_per_m2": -1.73, "asymmetry": 0.0}, "O1": {"Vzz_1e21_V_per_m2": 16.8, "asymmetry": 0.0, "isotope": "17O", "quadrupole_coupling_size_MHz": 10.4, "highest_NQR_line_MHz": 3.12}, "O2": {"Vzz_1e21_V_per_m2": 16.7, "asymmetry": 0.14, "isotope": "17O", "quadrupole_coupling_size_MHz": 10.3, "highest_NQR_line_MHz": 3.08}}}, "structure": {"cell": {"a": 5.783, "c": 21.987}, "sites": [["Rb", "6c", 0, 0, 0.1988], ["Pb", "3a", 0, 0, 0], ["Se", "6c", 0, 0, 0.3975], ["O", "6c", 0, 0, 0.3232], ["O", "18h", 0.1556, 0.8444, 0.5771]], "relaxed_in": "r²SCAN", "starting_structure": "a calculated one from the Materials Cloud three-dimensional crystals database, as copied in the data set Massive Atomic Diversity"}, "ground_state": {"method": "r²SCAN", "program": "dft", "energy_above_hull_meV_per_atom": 0, "magnetic_order": "none"}, "run_times": {"this_property": ["r²SCAN single point with electric field gradients (13 atoms, 196 k-points): 11 s on 4 vCPUs (AMD EPYC)."]}}